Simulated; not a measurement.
{"formula": "LiSrCoF6", "space_group": "P2_1/c", "property": "magnetic ground state among collinear orders", "method": {"name": "r²SCAN+U (U = 2.3 eV on Co)", "program": "dft", "known_error": "On oxides and halides with a U in our tests, it told rightly whether a magnet has a net moment or is an antiferromagnet in 158 of 184, missed measured ordered moments by 0.3 μB on average, and gave an order to 10 of 11 that really have none. Its competing phases and elements may have used one too. Put on one zero, their energies agreed within 0.13 meV per atom in nine of ten, but about one magnetic run in fifty ended in another state."}, "notes": ["The moments are spins alone, and a site's is that within a sphere whose radius is about 0.4 of its atom's shortest bond.", "A label such as F1 counts that element's sites, in the structure's order.", "In our tests on five chlorides and bromides, the gap in r²SCAN with a U was up to 1.5 eV too narrow. We have tested no fluoride, whose gap may be several eV too narrow."], "caution": "Some of these results are doubtful; see the notes after them.", "values": {"magnetic_order": "antiferromagnetic", "kind_of_order_is_decided_in_this_method": false, "net_moment_μB_per_formula_unit": 0.0, "site_moments_μB": {"Co": [3.13, -3.13], "F1": [0.07, -0.07], "F2": [0.09, -0.09], "F3": [0.14, -0.14], "F4": [0.13, -0.13], "F5": [0.1, -0.1], "F6": [0.08, -0.08]}, "list_of_orders": [{"order": "the ground state's order (spins opposed in none of the Co–Co pairs at 4.83 Å, all at 5.32 Å, none at 5.70 Å and 1/3 at 5.87 Å)", "energy_meV_per_magnetic_atom": -0.5}, {"order": "spins opposed in all of the Co–Co pairs at 4.83 Å, half at 5.32 Å, all at 5.70 Å and 1/3 at 5.87 Å", "energy_meV_per_magnetic_atom": -0.1}, {"order": "spins opposed in all of the Co–Co pairs at 4.83 Å, half at 5.32 Å, none at 5.70 Å and 2/3 at 5.87 Å", "energy_meV_per_magnetic_atom": -0.1}, {"order": "spins opposed in none of the Co–Co pairs at 4.83 Å, none at 5.32 Å, all at 5.70 Å and all at 5.87 Å", "energy_meV_per_magnetic_atom": -0.1}, {"order": "parallel spins", "energy_meV_per_magnetic_atom": 0}]}, "structure": {"cell": {"a": 5.317, "b": 8.605, "c": 10.236, "beta": 93.13}, "sites": [["Li", "4e", 0.2085, 0.0793, 0.2525], ["Sr", "4e", 0.2514, 0.7, 0.501], ["Co", "4e", 0.2934, 0.0825, 0.7415], ["F", "4e", 0.0228, 0.0443, 0.863], ["F", "4e", 0.1127, 0.2334, 0.6364], ["F", "4e", 0.1376, 0.5833, 0.1529], ["F", "4e", 0.3842, 0.2439, 0.3476], ["F", "4e", 0.4081, 0.5965, 0.8547], ["F", "4e", 0.5137, 0.5358, 0.3646]], "relaxed_in": "r²SCAN+U (U = 2.3 eV on Co)", "starting_structure": "a measured one from the Crystallography Open Database"}, "ground_state": {"method": "r²SCAN+U", "program": "dft", "energy_above_hull_meV_per_atom": 0}, "notes_on_the_results": {"notes": ["By their coarse meshes of k-points, the list's energies can be several meV off.", "The lowest orders that were compared lie within 1 meV per magnetic atom of each other, so in this method the crystal would order only below about 10 K, if at all, unless other pairs of spins couple more strongly.", "The magnetic order is undecided, since the lowest states are too close to rank with confidence. One of them has a net moment of 4.0 μB per formula unit, and the values are for another. Spins are parallel out to 4.83 Å, and opposed in all of the Co–Co pairs at 5.32 Å and in none at 5.70 Å. The spins form (100) layers 2.2 to 3.1 Å apart, two up and two down.", "This is the lowest state found from 12 collinear starts. The list's distances and energies, per Co, are from rougher runs with fewer k-points, on one structure close to the final one. With the two compared states relaxed and with the full k-points, this state lies 0.5 meV per Co below parallel spins. The list leaves out further states, from −0.1 up.", "The electrons with a U may settle in several states, and this is the lowest that a search found in this cell."]}}